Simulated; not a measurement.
{"formula": "Zn2NBr", "space_group": "Pna2_1", "property": "Seebeck coefficient against doping and temperature", "of": {"carriers": "holes"}, "method": {"name": "Boltzmann equation at a constant relaxation time, on r²SCAN's bands with spin–orbit coupling", "program": "The DFT code and BoltzTraP2 26.3.1", "known_error": "In our only tests with gaps over 1 eV in r²SCAN, on three oxides and TiCoSb, whose gaps reach 2.2 eV, it fell short of all 14 measured coefficients, typically by a third."}, "notes": ["BoltzTraP2 interpolated the bands from 106 k-points that symmetry leaves distinct, and misses further points near the edges by about 2 meV.", "Each mass is that of one parabolic band with as many holes and the same conductivity or Seebeck coefficient.", "While one sign of carrier conducts, the coefficient depends on how the relaxation time changes with energy, and not on its length. The second set of values has scattering in proportion to the density of states, which in doped crystals missed measurements by more, nearly always falling short, and sometimes had the wrong sign.", "Doping only moves the Fermi level in the static crystal's bands, which is crude at 10²¹ per cm³. Phonon drag and polarons are left out, and whether the crystal can be so doped or so heated isn't calculated.", "The remaining notes are on the crystal's structure and ground state.", "The gap in r²SCAN is typically 20 to 30% too narrow, by our tests."], "caution": "Some of these results are doubtful; see the notes after them.", "structure": {"cell": {"a": 6.207, "b": 7.639, "c": 6.087}, "sites": [["Zn", "4a", 0.0076, 0.0118, 0], ["Zn", "4a", 0.1252, 0.6789, 0.2236], ["N", "4a", 0.0726, 0.1275, 0.7384], ["Br", "4a", 0.0845, 0.6156, 0.7423]], "relaxed_in": "r²SCAN", "starting_structure": "a calculated one from the Materials Project"}, "values": {"net_doping_per_cm3": [1e+18, 1e+19, 1e+20, 1e+21], "seebeck_coefficient_microvolt_per_K": {"300 K": [658, 460, 270, 110], "600 K": [756, 557, 360, 174], "900 K": [800, 601, 403, 209]}, "seebeck_coefficient_with_scattering_by_density_of_states_microvolt_per_K": {"300 K": [564, 368, 189, 71], "600 K": [687, 490, 296, 125], "900 K": [745, 547, 350, 163]}, "seebeck_coefficient_by_axis_microvolt_per_K": {"a": {"300 K": [649, 452, 261, 100], "600 K": [746, 548, 351, 166], "900 K": [794, 596, 398, 206]}, "b": {"300 K": [675, 478, 288, 125], "600 K": [769, 571, 373, 181], "900 K": [803, 604, 406, 208]}, "c": {"300 K": [664, 468, 287, 152], "600 K": [811, 614, 418, 232], "900 K": [885, 687, 489, 296]}}, "conductivity_over_relaxation_time_1e18_per_ohm_m_s": {"300 K": [0.02, 0.2, 1.9, 18], "600 K": [0.017, 0.17, 1.7, 16], "900 K": [0.015, 0.15, 1.5, 14]}, "conductivity_over_relaxation_time_by_axis_1e18_per_ohm_m_s": {"a": {"300 K": [0.04, 0.4, 3.8, 32], "600 K": [0.032, 0.32, 3.1, 28], "900 K": [0.026, 0.26, 2.6, 24]}, "b": {"300 K": [0.019, 0.19, 1.9, 20], "600 K": [0.019, 0.19, 1.9, 19], "900 K": [0.017, 0.17, 1.7, 17]}, "c": {"300 K": [0.00074, 0.0074, 0.07, 0.78], "600 K": [0.00084, 0.0084, 0.085, 0.93], "900 K": [0.001, 0.01, 0.1, 1.1]}}, "fermi_level_below_the_valence_band_top_eV": {"300 K": [-0.13, -0.07, 0.0, 0.09], "600 K": [-0.32, -0.2, -0.08, 0.06], "900 K": [-0.54, -0.36, -0.18, 0.02]}, "conductivity_mass_in_electron_masses": {"300 K": [1.4, 1.4, 1.5, 1.6], "600 K": [1.6, 1.6, 1.7, 1.8], "900 K": [1.9, 1.9, 1.9, 2.0]}, "seebeck_mass_in_electron_masses": {"300 K": [3.6, 3.6, 3.7, 4.1], "600 K": [3.8, 3.8, 3.8, 3.8], "900 K": [3.6, 3.6, 3.6, 3.5]}, "highest_power_factor_over_relaxation_time_1e10_W_per_m_K2_s": {"300 K": 22, "600 K": 48, "900 K": 62}, "doping_at_that_power_factor_per_cm3": {"300 K": 7e+20, "600 K": 1e+21, "900 K": 1e+21}, "seebeck_coefficient_at_that_power_factor_microvolt_per_K": {"300 K": 131, "600 K": 174, "900 K": 209}, "gap_of_these_bands_eV": 2.51}, "ground_state": {"method": "r²SCAN", "program": "dft", "energy_above_hull_meV_per_atom": 0, "magnetic_order": "none"}, "notes_on_the_results": {"notes": ["The bands have a gap of 2.51 eV, against a gap of 2.54 eV without spin–orbit coupling.", "Within 0.3 eV of their top, the valence bands have maxima at Γ (one valley), at the zone-boundary point k = (0, 0, 0.5) (one valley, 0.04 eV lower), at Γ (one valley, 0.10 eV lower) and at the zone-boundary point k = (0, 0, 0.5) (one valley, in one spin–orbit branch, 0.14 eV lower). Here k is in the reciprocal axes of the conventional cell. Valleys with a barrier of under 15 meV between them count as one. Where the coupling parts the spins, a valley that is named for a point may lie beside it.", "The values without an axis are for grains of all orientations side by side. It can conduct under 5% as well along c as it does at best, so the coefficient there is of little use.", "The highest power factor is sought among the dopings of 10¹⁷ to 10²¹ per cm³ that give the coefficient the carriers' own sign, and leave the Fermi level within 0.5 eV of the gap. At 600 and 900 K it is still rising at one of those limits."]}, "run_times": {"this_property": ["r²SCAN+SOC single point with band energies, 3 runs (16 atoms, 36 k-points): from 42 s (bands at 26 k-points) to 91 s (bands at 72 k-points) on 16 vCPUs (Intel Xeon), summing to 3.0 min.", "BoltzTraP2, band interpolation and Boltzmann transport (16 atoms, 26 bands, 106 irreducible k-points): 3 s on 4 vCPUs (AMD EPYC).", "BoltzTraP2, band interpolation and search for valleys (16 atoms, 26 bands, 106 irreducible k-points): 2 s on 4 vCPUs (AMD EPYC).", "Together these used 48 vCPU-minutes."]}}